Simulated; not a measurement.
{"material": "amorphous Si₀.₆Ta₀.₄O₁.₈₉N₀.₂₁ on 4H-SiC", "family": "amorphous insulators on GaN and silicon carbide", "design": {"channel": "4H-SiC", "host": "Si", "guest": "Ta", "share": 0.4, "nitrogen": 0.1}, "what": "one cell of amorphous Si₀.₆Ta₀.₄O₁.₈₉N₀.₂₁", "formula": "Ta14N8O65Si21", "method": "Quenched from the melt with the learned potential PET-MAD, which also gave the vibrations, and relaxed with its cell in r²SCAN (our DFT code). The gap with vibrations is from one snapshot, so its difference from the gap at rest is noisy. A gap is at Γ. It passes over one filled level for every 20 anions, and up to as many empty ones that are spread over fewer than ten atoms. The optical permittivity is from r²SCAN in VASP.", "check_against_measurements": {"summary": "Barriers for holes were compared with 18 photoemission values from three groups, mostly of simple oxides on GaN. A change of insulator within one group's values was 0.63 eV off, against 1.03 eV for predicting no change, but among the metal oxides alone it was hardly better than predicting no change. Barriers for electrons failed the same check (1.6 eV off, no better than no change), and oxynitrides, the interface's own dipole and the other properties are unchecked.", "properties": {"barrier for holes": {"bar": "missed, with an error in a change of 0.63 eV, where 0.5 was allowed and predicting no change gives 1.03", "least_change_taken_as_resolved": "0.65 eV"}}, "failed": {"barrier for electrons": "an error in a change of 1.63 eV, against a bar of 0.50 and 1.60 for predicting no change"}}, "known_limit": "Against 12 measured cases on GaN and SiC, ten of this method's conduction edges were within about 0.8 eV, as often high as low. MgO's was about 3 eV too low, and that of an oxide of Al and Ti 1.5 eV too high. So a change in the barrier for electrons between insulators was no better than predicting none.", "caveats": ["By our own rule, a cell is partly crystallised if its cations' strongest Bragg peak is over half a perfect crystal's. Glassy ones have 0.15 to 0.4 of it, and some lie between.", "The hybrid's gaps of these glasses can miss those of real films by about 2 eV either way. Silica's is 9.9 eV against a measured 8.9 (Afanas'ev and Stesmans, 2000), and MgO's barriers on GaN are 2.3 eV for holes and 0.1 for electrons, against a measured 1.2 and 2.8 (Supardan and colleagues, 2019)."], "quench_ps": 13.8, "partly_crystallised": false, "density_g_cm3": 4.132, "optical_permittivity_zz": 2.831, "gap_ev": {"r2scan": 3.816, "hse06": 4.765, "dielectric_dependent_pbe0": 6.424, "dielectric_dependent_pbe0_with_vibrations": 6.509}, "cations": {"Si": {"anions_around": 4.0, "median_bond_angstrom": 1.624}, "Ta": {"anions_around": 5.071, "median_bond_angstrom": 1.924}}, "largest_force_left_ev_angstrom": 0.067, "structure_from_learned_potential": {"lattice_angstrom": [[12.031, 0.0, 0.0], [0.0, 12.031, 0.0], [0.0, 0.0, 12.031]], "sites_fractional": [["Ta", 0.2126, 0.6802, 0.7634], ["Si", 0.6262, 0.8251, 0.2827], ["Ta", 0.1817, 0.2426, 0.0394], ["O", 0.9539, 0.6475, 0.9421], ["Si", 0.2115, 0.088, 0.4986], ["O", 0.5176, 0.493, 0.4219], ["Si", 0.4053, 0.4814, 0.4963], ["O", 0.1106, 0.6231, 0.4066], ["N", 0.3007, 0.3295, 0.1193], ["O", 0.0239, 0.2314, 0.9969], ["O", 0.1914, 0.5307, 0.824], ["Ta", 0.5756, 0.8451, 0.5497], ["O", 0.8498, 0.2169, 0.8607], ["O", 0.9156, 0.4835, 0.5179], ["O", 0.2562, 0.1185, 0.9959], ["O", 0.405, 0.0331, 0.8756], ["O", 0.552, 0.026, 0.0258], ["O", 0.3338, 0.9534, 0.3112], ["Si", 0.0239, 0.8021, 0.1802], ["Ta", 0.2655, 0.8602, 0.2278], ["Si", 0.2267, 0.6015, 0.3422], ["Si", 0.3955, 0.2513, 0.1949], ["O", 0.1966, 0.3394, 0.9157], ["N", 0.9446, 0.7402, 0.5283], ["Ta", 0.8054, 0.0514, 0.3068], ["N", 0.5451, 0.2296, 0.4455], ["O", 0.2736, 0.1751, 0.764], ["Si", 0.4708, 0.6329, 0.704], ["Ta", 0.0183, 0.6069, 0.5296], ["O", 0.7481, 0.8854, 0.3008], ["O", 0.2735, 0.5511, 0.0493], ["O", 0.4276, 0.5442, 0.6119], ["O", 0.6135, 0.9699, 0.6389], ["O", 0.1364, 0.1444, 0.5953], ["O", 0.7291, 0.8136, 0.5028], ["O", 0.3101, 0.9729, 0.7019], ["O", 0.7584, 0.9415, 0.0336], ["Ta", 0.6481, 0.3768, 0.0728], ["O", 0.9184, 0.9606, 0.4], ["Si", 0.8926, 0.9585, 0.0437], ["Ta", 0.6881, 0.4761, 0.7651], ["O", 0.3646, 0.2653, 0.322], ["O", 0.126, 0.1642, 0.1734], ["O", 0.4158, 0.8581, 0.5567], ["N", 0.6759, 0.4344, 0.2129], ["Ta", 0.0534, 0.0689, 0.2656], ["Si", 0.412, 0.2443, 0.449], ["O", 0.5597, 0.7181, 0.6402], ["O", 0.7217, 0.4763, 0.6167], ["O", 0.7968, 0.431, 0.0212], ["O", 0.9381, 0.7615, 0.2772], ["Si", 0.0446, 0.7412, 0.9825], ["O", 0.7334, 0.1145, 0.4239], ["O", 0.4772, 0.1276, 0.6967], ["O", 0.5853, 0.8801, 0.1678], ["O", 0.1392, 0.1049, 0.3868], ["O", 0.3707, 0.3552, 0.5185], ["O", 0.1422, 0.3364, 0.7065], ["N", 0.106, 0.701, 0.1096], ["O", 0.5055, 0.3148, 0.1446], ["O", 0.3328, 0.8971, 0.0823], ["Si", 0.1518, 0.5658, 0.1143], ["O", 0.6811, 0.1827, 0.6206], ["O", 0.4572, 0.532, 0.2108], ["Si", 0.65, 0.982, 0.1041], ["Ta", 0.8657, 0.8155, 0.4161], ["Si", 0.7169, 0.215, 0.8762], ["N", 0.9702, 0.8415, 0.0501], ["O", 0.1854, 0.5256, 0.2384], ["O", 0.3075, 0.5422, 0.4276], ["O", 0.9369, 0.0365, 0.9437], ["O", 0.6604, 0.1086, 0.817], ["O", 0.1333, 0.7585, 0.8825], ["Si", 0.2919, 0.8875, 0.6005], ["Ta", 0.9249, 0.4953, 0.9561], ["Si", 0.67, 0.2194, 0.4889], ["O", 0.7359, 0.5394, 0.4089], ["O", 0.55, 0.849, 0.39], ["O", 0.0527, 0.1537, 0.7954], ["O", 0.9146, 0.0112, 0.1676], ["O", 0.5328, 0.4635, 0.9997], ["N", 0.3651, 0.6815, 0.777], ["O", 0.3322, 0.1442, 0.497], ["O", 0.2794, 0.7167, 0.2964], ["O", 0.6698, 0.3311, 0.8174], ["O", 0.1084, 0.6027, 0.6516], ["Si", 0.6079, 0.0961, 0.6915], ["Si", 0.9665, 0.1602, 0.8984], ["Si", 0.1508, 0.2011, 0.7147], ["Ta", 0.394, 0.0295, 0.0303], ["O", 0.6944, 0.0729, 0.1947], ["O", 0.8077, 0.5349, 0.8347], ["O", 0.215, 0.7866, 0.6419], ["O", 0.9247, 0.1556, 0.3067], ["N", 0.109, 0.9078, 0.2317], ["O", 0.5618, 0.5621, 0.782], ["Si", 0.7857, 0.4515, 0.4974], ["Si", 0.3666, 0.0795, 0.7558], ["O", 0.4012, 0.1233, 0.1568], ["O", 0.6824, 0.2324, 0.0061], ["Si", 0.1372, 0.4109, 0.8183], ["O", 0.0496, 0.489, 0.0623], ["Ta", 0.6118, 0.54, 0.3065], ["Ta", 0.3987, 0.4625, 0.0909], ["O", 0.0026, 0.4183, 0.8476], ["O", 0.6369, 0.6915, 0.2658], ["O", 0.7591, 0.3236, 0.4717], ["O", 0.2184, 0.9548, 0.5109]]}, "structure_after_r2scan": {"lattice_angstrom": [[11.574, -0.444, 0.116], [-0.444, 11.953, -0.135], [0.116, -0.135, 12.439]], "sites_fractional": [["Ta", 0.2086, 0.6847, 0.7717], ["Si", 0.622, 0.816, 0.2843], ["Ta", 0.1811, 0.2395, 0.0373], ["O", 0.9638, 0.6532, 0.9392], ["Si", 0.2114, 0.0828, 0.5013], ["O", 0.5233, 0.5058, 0.43], ["Si", 0.397, 0.4836, 0.4868], ["O", 0.1309, 0.6407, 0.4336], ["N", 0.2945, 0.3299, 0.1289], ["O", 0.0198, 0.2274, 0.9986], ["O", 0.2099, 0.5321, 0.8199], ["Ta", 0.5726, 0.8384, 0.5413], ["O", 0.8441, 0.2143, 0.8665], ["O", 0.9317, 0.5195, 0.527], ["O", 0.2531, 0.1185, 0.9866], ["O", 0.4002, 0.0192, 0.8703], ["O", 0.5479, 0.0065, 0.0269], ["O", 0.3474, 0.9639, 0.3052], ["Si", 0.023, 0.8044, 0.1811], ["Ta", 0.2705, 0.8636, 0.2294], ["Si", 0.2244, 0.6076, 0.3442], ["Si", 0.3879, 0.2473, 0.1936], ["O", 0.2094, 0.3442, 0.9216], ["N", 0.9561, 0.7735, 0.524], ["Ta", 0.8003, 0.0582, 0.3012], ["N", 0.5557, 0.2578, 0.4476], ["O", 0.2736, 0.1596, 0.7671], ["Si", 0.4639, 0.63, 0.6915], ["Ta", 0.0357, 0.6492, 0.5563], ["O", 0.7445, 0.8919, 0.3012], ["O", 0.2791, 0.5565, 0.0701], ["O", 0.3974, 0.5477, 0.6027], ["O", 0.621, 0.965, 0.6285], ["O", 0.137, 0.1351, 0.6005], ["O", 0.7296, 0.8119, 0.4908], ["O", 0.2869, 0.9515, 0.7045], ["O", 0.7524, 0.9212, 0.0448], ["Ta", 0.6507, 0.3791, 0.0762], ["O", 0.9248, 0.9749, 0.3859], ["Si", 0.8915, 0.9536, 0.0496], ["Ta", 0.682, 0.4752, 0.7591], ["O", 0.3689, 0.2492, 0.3193], ["O", 0.1341, 0.1575, 0.1708], ["O", 0.4078, 0.8521, 0.5567], ["N", 0.6874, 0.4334, 0.2138], ["Ta", 0.0569, 0.0707, 0.2719], ["Si", 0.416, 0.2463, 0.444], ["O", 0.5622, 0.71, 0.6246], ["O", 0.7278, 0.4802, 0.6173], ["O", 0.8029, 0.4299, 0.0176], ["O", 0.9317, 0.7584, 0.2747], ["Si", 0.0559, 0.7496, 0.9886], ["O", 0.7284, 0.1216, 0.4171], ["O", 0.4707, 0.1051, 0.6865], ["O", 0.5718, 0.8649, 0.1757], ["O", 0.1442, 0.1069, 0.3924], ["O", 0.3589, 0.354, 0.504], ["O", 0.1592, 0.3285, 0.716], ["N", 0.1101, 0.7087, 0.1121], ["O", 0.502, 0.3181, 0.1438], ["O", 0.3207, 0.894, 0.0801], ["Si", 0.1483, 0.573, 0.1221], ["O", 0.6828, 0.1827, 0.613], ["O", 0.464, 0.5276, 0.2236], ["Si", 0.641, 0.9668, 0.1086], ["Ta", 0.8724, 0.8242, 0.4106], ["Si", 0.7051, 0.2164, 0.8719], ["N", 0.9764, 0.8448, 0.0548], ["O", 0.156, 0.5387, 0.2469], ["O", 0.309, 0.5328, 0.4046], ["O", 0.9256, 0.0304, 0.9465], ["O", 0.652, 0.1065, 0.8063], ["O", 0.1535, 0.7717, 0.8942], ["Si", 0.2778, 0.8753, 0.5953], ["Ta", 0.9311, 0.4982, 0.9461], ["Si", 0.6799, 0.2292, 0.4891], ["O", 0.7517, 0.5389, 0.4113], ["O", 0.5391, 0.8287, 0.3883], ["O", 0.0453, 0.1481, 0.7975], ["O", 0.9152, 0.0113, 0.1685], ["O", 0.5441, 0.4737, 0.0116], ["N", 0.3677, 0.6999, 0.7622], ["O", 0.3413, 0.1385, 0.4975], ["O", 0.2873, 0.7211, 0.2938], ["O", 0.6648, 0.3283, 0.8089], ["O", 0.0629, 0.6174, 0.7002], ["Si", 0.6081, 0.0901, 0.6822], ["Si", 0.9584, 0.155, 0.9006], ["Si", 0.1524, 0.1918, 0.7183], ["Ta", 0.387, 0.025, 0.0216], ["O", 0.6881, 0.0682, 0.1909], ["O", 0.8047, 0.5334, 0.8351], ["O", 0.1952, 0.7625, 0.6248], ["O", 0.9296, 0.165, 0.2993], ["N", 0.1116, 0.9113, 0.2383], ["O", 0.5472, 0.5536, 0.7647], ["Si", 0.8025, 0.4638, 0.5034], ["Si", 0.3586, 0.0596, 0.7557], ["O", 0.3954, 0.1227, 0.1435], ["O", 0.6619, 0.2349, 0.9954], ["Si", 0.1518, 0.4067, 0.8236], ["O", 0.0489, 0.4949, 0.0563], ["Ta", 0.626, 0.5356, 0.3122], ["Ta", 0.4034, 0.4663, 0.1023], ["O", 0.0115, 0.4117, 0.8488], ["O", 0.6524, 0.6865, 0.2667], ["O", 0.7863, 0.3305, 0.48], ["O", 0.2112, 0.9474, 0.5103]]}, "run_times": ["r²SCAN and HSE06 on the channel's crystal in our DFT code (8 atoms): 8 s on 16 vCPUs (Intel Xeon).", "melt, quench and vibrations of the glass with PET-MAD, 6 runs (108 atoms): 1,920 to 2,164 s each on 4 vCPUs (AMD EPYC).", "r²SCAN relaxation of the glass in our DFT code, 6 runs (108 atoms): 183 to 544 s each on 16 vCPUs (AMD EPYC, Intel Xeon).", "levels of the glass in our DFT code, once with HSE06 and twice with dielectric-dependent PBE0, 6 runs (108 atoms): 189 to 518 s each on 16 vCPUs (AMD EPYC, Intel Xeon).", "melt and quench of the insulator on the channel with PET-MAD, 10 runs (288 atoms): 819 to 2,105 s each on 16 vCPUs (AMD EPYC, Intel Xeon).", "r²SCAN relaxation of the stack in our DFT code, 10 runs (384 atoms): 202 to 443 s each on 16 vCPUs (AMD EPYC, Intel Xeon)."]}